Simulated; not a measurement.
{"formula": "InCrO3", "space_group": "R-3", "property": "electric field gradients and quadrupole couplings", "method": {"name": "r²SCAN+U (U = 1 eV on Cr)", "program": "dft", "known_error": "In our tests on 74 crystals, none a known magnet or with a U, 83 quadrupole couplings lay typically 10% from the measured ones, but small ones can be far off, and in four salts with nearly degenerate d orbitals Fe's Mössbauer splittings were mostly 1.6 to 3 times too large."}, "notes": ["The gradients are for atoms at rest. Vzz is the tensor's principal value of largest size. A coupling is the size of eQVzz/h, for the isotope's tabulated quadrupole moment Q (Stone, IAEA, INDC(NDS)-0833, 2021).", "Spin–orbit coupling is left out, which can move the gradients at and beside In. In our tests it moved some heavy elements' by next to nothing, and Bi's in Bi₂Se₃ by over half.", "The gradients are those of the magnetic state, whose order, uneven filling of the orbitals or slight distortion can give a site a gradient or an asymmetry that the structure's symmetry forbids. Where it makes a site's atoms differ, the largest is given. An NQR line leaves out the hyperfine field of that order, which would split it.", "The remaining notes are on the crystal's structure and ground state.", "In our tests on oxides, the gap in r²SCAN with a U missed measured ones by 0.5 eV on average, and was about as often too wide as too narrow.", "r²SCAN+U can choose the wrong magnetic order, or give one to a crystal that really has none."], "caution": "The crystal's structure or ground state is in some doubt; see the notes after the results.", "structure": {"cell": {"a": 5.242, "c": 14.137}, "sites": [["In", "6c", 0, 0, 0.1371], ["Cr", "6c", 0, 0, 0.3445], ["O", "18f", 0.0219, 0.3091, 0.255]], "relaxed_in": "r²SCAN+U (U = 1 eV on Cr)", "starting_structure": "a calculated one from the Alexandria database"}, "values": {"sites": {"In": {"Vzz_1e21_V_per_m2": 5.37, "asymmetry": 0.0, "Vzz_axis": "along c", "isotope": "115In", "quadrupole_coupling_size_MHz": 100, "highest_NQR_line_MHz": 16.7}, "Cr": {"Vzz_1e21_V_per_m2": 0.76, "asymmetry": 0.0, "isotope": "53Cr", "quadrupole_coupling_size_MHz": 2.75, "highest_NQR_line_MHz": 1.38}, "O": {"Vzz_1e21_V_per_m2": -4.0, "asymmetry": 0.61, "isotope": "17O", "quadrupole_coupling_size_MHz": 2.48, "highest_NQR_line_MHz": 0.699}}}, "ground_state": {"method": "r²SCAN+U", "program": "dft", "energy_above_hull_meV_per_atom": 42, "magnetic_order": "ferromagnetic", "kind_of_order_is_decided_in_this_method": false}, "notes_on_the_results": {"notes": ["By Löwdin's projections, In's p orbital along the axis of Vzz holds 0.40 electrons, and the two across it 0.40 each on average. These counts move charge from anions to cations, so they compare only between sites with like neighbours, and to about 0.03 electron. In our tests an imbalance of under 0.2 electron followed the gradient poorly.", "The remaining notes are on the crystal's structure and ground state.", "The magnetic order is undecided, since the lowest states are too close to rank with confidence.", "The gap depends on the order: in r²SCAN+U and on the same k-points, another state, with opposed spins and no net moment, has a gap that is 0.29 eV wider."]}, "run_times": {"this_property": ["r²SCAN+U single point with electric field gradients (10 atoms, 8×8×8 k-mesh, spin-polarised): 13 s on 16 vCPUs (AMD EPYC).", "r²SCAN+U single point (10 atoms, 8×8×8 k-mesh, spin-polarised): 16 s on 16 vCPUs (AMD EPYC).", "Together these used 7.7 vCPU-minutes."]}}